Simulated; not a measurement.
{"formula": "Sc2AlMoO6", "space_group": "R3", "property": "magnetic ground state among collinear orders", "method": {"name": "r²SCAN+U (U = 2.7 eV on Mo)", "program": "our DFT code", "known_error": "On oxides and halides with a U in our tests, it told rightly whether a magnet has a net moment or is an antiferromagnet in 158 of 184, missed measured ordered moments by 0.3 μB on average, and gave an order to 10 of 11 that really have none. Its competing phases and elements may have used one too. Put on one zero, their energies agreed within 0.13 meV per atom in nine of ten, but about one magnetic run in fifty ended in another state."}, "notes": ["The moments are spins alone, and a site's is that within a sphere whose radius is about 0.4 of its atom's shortest bond. That holds only a third to three quarters of a 4d or 5d ion's spin.", "A label such as O2 counts that element's sites, in the structure's order.", "In r²SCAN+U, our DFT code puts Mo₂O₃, of which our lists have no measured sample, 0.2 eV per Mo below a mixture of Mo and MoO₂, with the metal at its fitted energy. VASP, whose U acts on other orbitals, puts it 0.1 eV above. So the energy of a reaction in which trivalent Mo changes its valence is unsure by a few tenths of an eV per Mo, which can bear on the energy above the hull.", "The gap in r²SCAN+U may be too narrow, but a U on Mo or W can also open a gap in a crystal that is really a metal."], "caution": "Some of these results are doubtful; see the notes after them.", "values": {"magnetic_order": "antiferromagnetic", "kind_of_order_is_decided_in_this_method": true, "net_moment_μB_per_formula_unit": 0.0, "site_moments_μB": {"Mo": [1.69, -1.69], "O2": [0.03, -0.03]}, "list_of_orders": [{"order": "the ground state's order (spins opposed in 2/3 of the Mo–Mo pairs at 5.21 Å and 2/3 at 5.52 Å)", "energy_meV_per_magnetic_atom": -5.2}, {"order": "spins opposed in 2/3 of the Mo–Mo pairs at 5.21 Å and 1/3 at 5.52 Å", "energy_meV_per_magnetic_atom": -4.5}, {"order": "spins opposed in none of the Mo–Mo pairs at 5.21 Å and all at 5.52 Å", "energy_meV_per_magnetic_atom": -2.7}, {"order": "parallel spins", "energy_meV_per_magnetic_atom": 0}]}, "structure": {"cell": {"a": 5.21, "c": 13.876}, "sites": [["Sc", "3a", 0, 0, 0], ["Sc", "3a", 0, 0, 0.5], ["Al", "3a", 0, 0, 0.2084], ["Mo", "3a", 0, 0, 0.7087], ["O", "9b", 0.0342, 0.3341, 0.2748], ["O", "9b", 0.0517, 0.6756, 0.782]], "relaxed_in": "r²SCAN+U (U = 2.7 eV on Mo)", "starting_structure": "a calculated one from the Alexandria database"}, "ground_state": {"method": "r²SCAN+U", "program": "our DFT code", "energy_above_hull_meV_per_atom": 58}, "notes_on_the_results": {"notes": ["By their coarse meshes of k-points, the list's energies can be several meV off.", "Spins are opposed in 2/3 of the Mo–Mo pairs at 5.21 Å and in 2/3 at 5.52 Å. The spins form alternating (012) layers, 3.8 Å apart.", "This is the lowest state found from five collinear starts. The list's distances and energies, per Mo, are from rougher runs with fewer k-points, on the structure relaxed from parallel spins. With the full k-points, and relaxed only where that promised a gain, this state lies 5.2 meV per Mo below parallel spins. Relaxing this order promised next to no gain, so its structure is the one to which the parallel start relaxed. The list leaves out the state without moments, which lies at +2676."]}}